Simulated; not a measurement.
{"material": "amorphous La₀.₇Y₀.₃O₁.₂₉N₀.₁₄ on 4H-SiC", "family": "amorphous insulators on GaN and silicon carbide", "design": {"channel": "4H-SiC", "host": "La", "guest": "Y", "share": 0.3, "nitrogen": 0.1}, "what": "one cell of amorphous La₀.₇Y₀.₃O₁.₂₉N₀.₁₄", "formula": "La28Y12N6O51", "method": "Quenched from the melt with the learned potential PET-MAD, which also gave the vibrations, and relaxed with its cell in r²SCAN (our DFT code). The gap with vibrations is from one snapshot, so its difference from the gap at rest is noisy. A gap is at Γ. It passes over one filled level for every 20 anions, and up to as many empty ones that are spread over fewer than ten atoms. The optical permittivity is from r²SCAN in VASP.", "check_against_measurements": {"summary": "Barriers for holes were compared with 18 photoemission values from three groups, mostly of simple oxides on GaN. A change of insulator within one group's values was 0.63 eV off, against 1.03 eV for predicting no change, but among the metal oxides alone it was hardly better than predicting no change. Barriers for electrons failed the same check (1.6 eV off, no better than no change), and oxynitrides, the interface's own dipole and the other properties are unchecked.", "properties": {"barrier for holes": {"bar": "missed, with an error in a change of 0.63 eV, where 0.5 was allowed and predicting no change gives 1.03", "least_change_taken_as_resolved": "0.65 eV"}}, "failed": {"barrier for electrons": "an error in a change of 1.63 eV, against a bar of 0.50 and 1.60 for predicting no change"}}, "known_limit": "Against 12 measured cases on GaN and SiC, ten of this method's conduction edges were within about 0.8 eV, as often high as low. MgO's was about 3 eV too low, and that of an oxide of Al and Ti 1.5 eV too high. So a change in the barrier for electrons between insulators was no better than predicting none.", "caveats": ["By our own rule, a cell is partly crystallised if its cations' strongest Bragg peak is over half a perfect crystal's. Glassy ones have 0.15 to 0.4 of it, and some lie between.", "The hybrid's gaps of these glasses can miss those of real films by about 2 eV either way. Silica's is 9.9 eV against a measured 8.9 (Afanas'ev and Stesmans, 2000), and MgO's barriers on GaN are 2.3 eV for holes and 0.1 for electrons, against a measured 1.2 and 2.8 (Supardan and colleagues, 2019)."], "quench_ps": 14.1, "partly_crystallised": false, "density_g_cm3": 5.541, "optical_permittivity_zz": 4.277, "gap_ev": {"r2scan": 2.469, "hse06": 3.25, "dielectric_dependent_pbe0": 3.859, "dielectric_dependent_pbe0_with_vibrations": 3.492}, "cations": {"La": {"anions_around": 5.893, "median_bond_angstrom": 2.464}, "Y": {"anions_around": 5.583, "median_bond_angstrom": 2.276}}, "largest_force_left_ev_angstrom": 0.02, "structure_from_learned_potential": {"lattice_angstrom": [[12.037, 0.0, 0.0], [0.0, 12.037, 0.0], [0.0, 0.0, 12.037]], "sites_fractional": [["La", 0.8703, 0.8255, 0.4436], ["O", 0.2993, 0.4353, 0.472], ["N", 0.4926, 0.1122, 0.0795], ["Y", 0.9729, 0.6988, 0.9459], ["La", 0.2574, 0.3096, 0.6133], ["La", 0.6315, 0.0211, 0.2109], ["Y", 0.1565, 0.5468, 0.4919], ["La", 0.4654, 0.5113, 0.5833], ["O", 0.223, 0.0788, 0.2416], ["O", 0.0719, 0.6068, 0.6409], ["O", 0.6763, 0.1762, 0.3184], ["La", 0.688, 0.7935, 0.9704], ["O", 0.0396, 0.8538, 0.5396], ["Y", 0.4498, 0.0315, 0.9039], ["O", 0.4864, 0.3558, 0.9621], ["La", 0.9228, 0.9696, 0.1453], ["La", 0.7403, 0.6756, 0.6889], ["O", 0.3295, 0.4376, 0.7503], ["La", 0.0104, 0.4524, 0.7386], ["Y", 0.4624, 0.3048, 0.7905], ["O", 0.1078, 0.7962, 0.037], ["O", 0.7038, 0.1974, 0.5846], ["Y", 0.9051, 0.2054, 0.952], ["O", 0.9801, 0.1286, 0.2631], ["Y", 0.1789, 0.874, 0.8952], ["La", 0.3857, 0.277, 0.1077], ["O", 0.6609, 0.3623, 0.1083], ["O", 0.0242, 0.8151, 0.8084], ["La", 0.8093, 0.4625, 0.469], ["La", 0.6395, 0.4913, 0.9495], ["La", 0.1418, 0.9566, 0.3861], ["O", 0.8015, 0.6584, 0.5], ["Y", 0.4764, 0.7689, 0.7972], ["O", 0.7874, 0.6429, 0.8838], ["La", 0.9826, 0.9807, 0.6709], ["La", 0.0763, 0.2466, 0.4103], ["O", 0.5944, 0.4326, 0.7548], ["La", 0.8205, 0.1062, 0.4441], ["O", 0.6123, 0.4354, 0.4604], ["N", 0.7755, 0.1061, 0.0721], ["La", 0.0964, 0.4563, 0.0926], ["O", 0.0363, 0.0814, 0.005], ["O", 0.2889, 0.744, 0.8208], ["O", 0.9676, 0.3058, 0.0848], ["O", 0.3386, 0.1706, 0.7749], ["Y", 0.637, 0.2121, 0.9972], ["La", 0.5406, 0.237, 0.4501], ["O", 0.8313, 0.4634, 0.6746], ["O", 0.0097, 0.2491, 0.8011], ["N", 0.2859, 0.5551, 0.1002], ["O", 0.1736, 0.3354, 0.2411], ["O", 0.0831, 0.3872, 0.5601], ["La", 0.5958, 0.4787, 0.259], ["O", 0.9824, 0.6113, 0.1157], ["La", 0.3412, 0.9638, 0.1521], ["La", 0.6375, 0.0134, 0.6681], ["O", 0.58, 0.1532, 0.8254], ["N", 0.2629, 0.8279, 0.2734], ["O", 0.3017, 0.6554, 0.5381], ["O", 0.2789, 0.0105, 0.9665], ["N", 0.8059, 0.9479, 0.5834], ["O", 0.4449, 0.3519, 0.2744], ["O", 0.5137, 0.0549, 0.5244], ["O", 0.5509, 0.667, 0.6587], ["O", 0.4568, 0.941, 0.7421], ["La", 0.3966, 0.7807, 0.4], ["O", 0.8528, 0.8048, 0.057], ["La", 0.4482, 0.697, 0.1162], ["La", 0.1777, 0.7667, 0.6469], ["O", 0.276, 0.8898, 0.5109], ["La", 0.8192, 0.2894, 0.2157], ["N", 0.7916, 0.4888, 0.2779], ["La", 0.1718, 0.1566, 0.8676], ["O", 0.7637, 0.309, 0.8913], ["O", 0.7908, 0.9473, 0.3012], ["O", 0.1411, 0.57, 0.3155], ["La", 0.8296, 0.6586, 0.2081], ["O", 0.2325, 0.1576, 0.5034], ["O", 0.2121, 0.2769, 0.0134], ["Y", 0.7273, 0.3215, 0.7169], ["O", 0.1719, 0.9866, 0.741], ["O", 0.6626, 0.8286, 0.7872], ["O", 0.0034, 0.8272, 0.2843], ["Y", 0.3041, 0.4774, 0.2844], ["O", 0.4987, 0.8701, 0.2364], ["O", 0.6447, 0.6379, 0.1125], ["La", 0.3391, 0.0348, 0.616], ["O", 0.0837, 0.5423, 0.9041], ["O", 0.0049, 0.0859, 0.5044], ["La", 0.2944, 0.5568, 0.901], ["O", 0.49, 0.627, 0.9266], ["O", 0.4445, 0.6097, 0.2975], ["Y", 0.1115, 0.1842, 0.1465], ["O", 0.8881, 0.2948, 0.4062], ["O", 0.4929, 0.8612, 0.9733], ["Y", 0.1308, 0.7186, 0.2032], ["O", 0.4529, 0.3076, 0.6022]]}, "structure_after_r2scan": {"lattice_angstrom": [[12.164, -0.063, 0.1], [-0.063, 11.928, 0.343], [0.1, 0.343, 12.108]], "sites_fractional": [["La", 0.873, 0.8212, 0.4556], ["O", 0.2862, 0.4292, 0.4695], ["N", 0.4985, 0.1054, 0.0768], ["Y", 0.9741, 0.6981, 0.9436], ["La", 0.2533, 0.3011, 0.6168], ["La", 0.6307, 0.0213, 0.2226], ["Y", 0.151, 0.5475, 0.4893], ["La", 0.4501, 0.5143, 0.5669], ["O", 0.2652, 0.1076, 0.2194], ["O", 0.0618, 0.6108, 0.6294], ["O", 0.6773, 0.1823, 0.3186], ["La", 0.6914, 0.7907, 0.9565], ["O", 0.0448, 0.871, 0.5346], ["Y", 0.4551, 0.0335, 0.9015], ["O", 0.4881, 0.3511, 0.9573], ["La", 0.9198, 0.9667, 0.1504], ["La", 0.7149, 0.6397, 0.6898], ["O", 0.3257, 0.431, 0.7444], ["La", 0.004, 0.4533, 0.7415], ["Y", 0.4641, 0.3101, 0.7873], ["O", 0.1107, 0.7932, 0.0363], ["O", 0.7091, 0.2076, 0.5784], ["Y", 0.9115, 0.211, 0.9616], ["O", 0.0171, 0.0905, 0.28], ["Y", 0.1861, 0.869, 0.8901], ["La", 0.3875, 0.2672, 0.1162], ["O", 0.6539, 0.3633, 0.1087], ["O", 0.0353, 0.8138, 0.805], ["La", 0.798, 0.4563, 0.4689], ["La", 0.6379, 0.49, 0.9515], ["La", 0.1543, 0.9852, 0.3974], ["O", 0.7885, 0.6536, 0.5102], ["Y", 0.4738, 0.7667, 0.7894], ["O", 0.7893, 0.6346, 0.8848], ["La", 0.9862, 0.9891, 0.672], ["La", 0.0767, 0.2672, 0.4171], ["O", 0.6036, 0.4387, 0.7502], ["La", 0.8262, 0.1099, 0.4426], ["O", 0.6036, 0.4409, 0.4576], ["N", 0.7799, 0.1074, 0.0788], ["La", 0.0995, 0.4607, 0.0932], ["O", 0.0398, 0.086, 0.0177], ["O", 0.289, 0.7397, 0.8155], ["O", 0.9721, 0.3063, 0.0938], ["O", 0.3505, 0.1663, 0.7863], ["Y", 0.6399, 0.2108, 0.9977], ["La", 0.5414, 0.2399, 0.4499], ["O", 0.8292, 0.4531, 0.6709], ["O", 0.0182, 0.2528, 0.811], ["N", 0.2965, 0.5477, 0.096], ["O", 0.169, 0.3364, 0.2441], ["O", 0.0812, 0.3873, 0.5709], ["La", 0.5874, 0.4838, 0.2591], ["O", 0.9795, 0.6081, 0.1143], ["La", 0.3418, 0.9601, 0.1478], ["La", 0.6436, 0.0113, 0.6634], ["O", 0.5955, 0.1639, 0.8202], ["N", 0.2414, 0.8414, 0.285], ["O", 0.2912, 0.6502, 0.5346], ["O", 0.2851, 0.0017, 0.9621], ["N", 0.8138, 0.9573, 0.5835], ["O", 0.4428, 0.3476, 0.2804], ["O", 0.5218, 0.0538, 0.5243], ["O", 0.5276, 0.6645, 0.6493], ["O", 0.4645, 0.9466, 0.7449], ["La", 0.3845, 0.781, 0.3975], ["O", 0.8536, 0.8094, 0.0449], ["La", 0.4467, 0.6951, 0.1063], ["La", 0.1727, 0.7641, 0.646], ["O", 0.2852, 0.8936, 0.5217], ["La", 0.8114, 0.3065, 0.2114], ["N", 0.7792, 0.4919, 0.2797], ["La", 0.1785, 0.1566, 0.8771], ["O", 0.7719, 0.3145, 0.8979], ["O", 0.7901, 0.9487, 0.3097], ["O", 0.1418, 0.5674, 0.3116], ["La", 0.8286, 0.6646, 0.2025], ["O", 0.237, 0.1528, 0.4971], ["O", 0.2183, 0.2807, 0.015], ["Y", 0.7242, 0.3108, 0.7256], ["O", 0.1743, 0.9991, 0.744], ["O", 0.6574, 0.8126, 0.7736], ["O", 0.9671, 0.7912, 0.2784], ["Y", 0.3017, 0.473, 0.2823], ["O", 0.4908, 0.8704, 0.2415], ["O", 0.6342, 0.6391, 0.1063], ["La", 0.3465, 0.0376, 0.6207], ["O", 0.0847, 0.5431, 0.9026], ["O", 0.0043, 0.1122, 0.5189], ["La", 0.3009, 0.5451, 0.8981], ["O", 0.4893, 0.6225, 0.9183], ["O", 0.4343, 0.6083, 0.3016], ["Y", 0.117, 0.1851, 0.1528], ["O", 0.894, 0.3013, 0.3904], ["O", 0.4951, 0.8543, 0.9693], ["Y", 0.1184, 0.7249, 0.2097], ["O", 0.4463, 0.3042, 0.6012]]}, "run_times": ["r²SCAN and HSE06 on the channel's crystal in our DFT code (8 atoms): 8 s on 16 vCPUs (Intel Xeon).", "melt, quench and vibrations of the glass with PET-MAD, 6 runs (97 atoms): 717 to 2,381 s each on 4 vCPUs (AMD EPYC, Intel Xeon).", "r²SCAN relaxation of the glass in our DFT code, 6 runs (97 atoms): 294 to 892 s each on 16 vCPUs (AMD EPYC, Intel Xeon).", "levels of the glass in our DFT code, once with HSE06 and twice with dielectric-dependent PBE0, 6 runs (97 atoms): 298 to 905 s each on 16 vCPUs (AMD EPYC, Intel Xeon).", "melt and quench of the insulator on the channel with PET-MAD, 10 runs (267 atoms): 892 to 1,541 s each on 16 vCPUs (AMD EPYC, Intel Xeon).", "r²SCAN relaxation of the stack in our DFT code, 10 runs (363 atoms): 247 to 696 s each on 16 vCPUs (AMD EPYC, Intel Xeon)."]}